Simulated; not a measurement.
{"material": "amorphous SiO₂/largely crystalline HfO₂ with an oxide layer of 50% Po and 50% Ti", "family": "dipole layers between amorphous silica and largely crystalline hafnia", "design": {"dopant": "Po", "codopant": "Ti", "share": 50}, "added_cations_1e14_per_cm2": {"Po": 3.63, "Ti": 3.63}, "method": "Learned potentials made this structure. NEP89 quenched the two films, and PET-MAD relaxed them, and then, with every mass set to 25 u, melted the middle of the stack at 5000 K, held it at 3200 K for 4.5 ps, cooled it to 1400 K in 9 ps and then to 100 K, and relaxed it. r²SCAN at 500 eV (PAW, Γ point, dipole correction) then relaxed it for up to 12 steps, towards 0.12 eV/Å. Atoms tagged 0 stayed where the potentials put them, and those tagged 2 moved as one body. The undoped stacks' and crystalline oxides' values were calculated beforehand in the DFT code, with the same PAW files. A threshold shift is the vacuum step of a blank, which is the same stack with a layer of HfO₂, less this stack's.", "check_against_measurements": "This method missed its check: for six elements, differences between mean shifts were 0.32 V off, where 0.25 was allowed and predicting no change gives 0.44. That supports a large change's direction, and not its size. The other quantities are unchecked. No measured shift was compared for Po. Measured with Ti alone, in other stacks: about +0.25 V for 1 nm of its oxide (Maeng et al., Applied Physics Letters 96, 082905, 2010).", "limits": "There is no silicon channel, gate metal or fixed charge, and the layer was put at the interface by hand. The potentials have no explicit long-range electrostatics. PET-MAD's energies favour large dipoles more than r²SCAN's do, so it probably exaggerates differences between layers. The slab's free faces can set its gap. The melt's height is fixed by an assumed volume for each oxide, which the added thickness mostly repeats.", "note": "This is one small glass. Its step scatters from glass to glass by 0.6 to 1.2 V, depending on the layer, so only the mean of many is a prediction. A state's shares are as the DFT code divides it among the atoms, and another division would give other shares.", "zero_of_the_shifts": "The blank only adds HfO₂ to HfO₂, which should shift nothing, yet its vacuum step lies 0.26 ± 0.05 V from that of the stack with no layer, for an unknown cause. So the zero of these shifts is unsure by about that much, and those from the blank were mostly more negative than the measured ones.", "threshold_shift_of_all_cells_V": {"mean": -0.823, "standard_error": 0.069, "cells": 125, "mean_from_the_stack_with_no_layer": -0.55}, "r2SCAN": {"vacuum_step_hafnia_less_silica_eV": 0.494, "slab_gap_eV": 2.839, "highest_filled_state_shares": {"O": 0.95, "Si": 0.0, "Hf": 0.05, "Ti": 0.0, "Po": 0.0}, "lowest_empty_state_shares": {"O": 0.31, "Si": 0.01, "Hf": 0.02, "Ti": 0.45, "Po": 0.21}, "threshold_shift_V": -1.639, "largest_force_left_eV_per_angstrom": 0.072, "dopants": {"Po": {"effective_coordination_number": 3.43, "oxygen_bond_angstrom": 2.067, "share_of_its_oxygens_on_Si": 0.09, "share_of_its_oxygens_on_Hf": 0.91}, "Ti": {"effective_coordination_number": 4.09, "oxygen_bond_angstrom": 1.833, "share_of_its_oxygens_on_Si": 0.43, "share_of_its_oxygens_on_Hf": 0.36}}, "Si_O_Si_bridges": 41, "oxygens_on_one_Si": 13, "O_O_bonds": 0}, "structure_from_the_learned_potentials": {"cell_angstrom": [10.5, 10.5, 29.0], "elements": "O O O O O O O O O Si O O Si Si O Si Si Si O O O O O O O Si O O O O O Si O O O O O O O O O O Si Si Si O Si O O O Si O O O Si Si O O Si Si Si O Si O Si Si O O Si O Si Si O Hf O O Hf Hf Hf O O Hf Hf O O O O Hf O O O O Hf Hf Hf Hf Hf O O O O Hf Hf O O O Hf O Hf O O O Hf Hf O O Hf O O Hf O Hf O O O Hf Hf O O O O O O Hf O O O O O O O O O O O O Ti Po O O O O Ti O O O O O Po Po O O Ti Ti Po O O O", "tags": "011011101101010001010010001001110010000111001101111111010001000001001111211122121221111211221111112221122222122211212222221212211111221222121111111111111111111111111111", "positions_angstrom": [[2.528, 2.356, 7.686], [2.402, 8.363, 10.712], [10.298, 0.335, 10.584], [9.384, 2.866, 5.414], [2.395, 2.568, 18.891], [8.886, 6.645, 11.959], [5.071, 4.39, 18.266], [5.701, 1.542, 8.072], [4.612, 2.116, 10.514], [1.894, 7.076, 9.873], [9.777, 0.232, 5.683], [0.233, 4.801, 11.862], [1.121, 2.605, 8.46], [10.067, 9.822, 15.225], [4.651, 5.591, 5.144], [5.046, 5.304, 8.298], [5.757, 1.38, 6.459], [0.058, 10.357, 9.098], [10.267, 6.33, 7.499], [9.645, 8.876, 13.957], [6.161, 8.542, 7.801], [0.676, 4.146, 8.304], [3.315, 0.405, 16.493], [8.3, 8.687, 6.132], [2.06, 7.514, 8.284], [2.782, 2.344, 6.068], [2.446, 0.383, 11.123], [6.246, 7.569, 5.358], [6.214, 5.723, 7.266], [0.332, 6.97, 10.231], [1.607, 10.108, 8.814], [9.902, 5.871, 11.004], [2.756, 3.814, 5.38], [6.211, 10.37, 5.984], [7.218, 2.208, 10.191], [10.495, 1.789, 7.619], [9.468, 9.701, 8.138], [2.093, 6.323, 5.975], [4.251, 1.66, 5.846], [4.203, 9.468, 9.288], [1.186, 2.324, 10.011], [6.264, 8.336, 10.498], [6.706, 8.83, 6.304], [8.045, 3.649, 6.0], [2.787, 9.75, 10.012], [8.741, 2.822, 12.392], [3.29, 5.213, 5.962], [4.421, 1.455, 13.08], [0.84, 1.954, 12.659], [2.68, 5.786, 10.399], [4.635, 2.709, 12.058], [5.579, 4.048, 9.134], [6.911, 0.817, 12.436], [4.784, 6.726, 9.085], [1.117, 7.121, 7.013], [7.36, 2.286, 11.853], [1.428, 1.684, 5.419], [7.371, 4.934, 5.172], [9.78, 4.975, 8.265], [1.086, 1.281, 11.256], [6.162, 5.963, 5.661], [6.855, 2.518, 6.023], [9.676, 9.382, 6.567], [8.59, 4.231, 7.44], [10.389, 1.69, 5.987], [5.354, 8.258, 9.168], [3.717, 4.89, 7.493], [0.492, 8.458, 6.322], [5.579, 0.28, 13.213], [9.151, 5.171, 9.729], [5.793, 2.456, 9.433], [5.843, 8.12, 12.077], [3.572, 9.074, 23.856], [10.313, 3.643, 13.387], [9.134, 3.239, 18.21], [9.077, 3.741, 15.189], [1.823, 2.673, 23.426], [1.824, 7.922, 23.424], [8.83, 2.117, 16.535], [7.075, 6.633, 23.792], [3.569, 0.122, 20.208], [3.572, 5.258, 22.325], [5.323, 7.921, 23.424], [5.747, 6.571, 17.362], [3.624, 5.469, 15.595], [4.127, 8.372, 15.815], [8.192, 8.184, 18.928], [0.077, 0.008, 22.325], [7.112, 5.656, 20.132], [5.876, 9.819, 17.471], [0.071, 3.824, 23.849], [5.322, 9.388, 22.036], [1.689, 0.904, 19.679], [5.452, 10.06, 19.517], [5.349, 6.303, 19.469], [8.943, 6.461, 19.479], [8.674, 1.806, 19.757], [0.138, 2.387, 20.03], [0.074, 6.634, 23.792], [3.574, 1.384, 23.798], [1.824, 4.138, 22.034], [2.401, 8.888, 16.813], [1.837, 6.536, 19.501], [8.825, 9.392, 22.032], [1.825, 1.411, 21.844], [8.826, 6.663, 21.838], [8.823, 2.671, 23.419], [0.074, 9.076, 23.85], [5.316, 1.099, 16.442], [7.07, 3.822, 23.845], [5.32, 1.409, 21.838], [7.074, 1.382, 23.789], [9.757, 9.368, 18.552], [0.669, 3.665, 18.567], [5.323, 6.66, 21.841], [1.521, 7.352, 15.899], [5.321, 2.672, 23.419], [8.822, 4.141, 22.031], [8.829, 1.412, 21.836], [0.073, 5.257, 22.324], [1.826, 6.66, 21.841], [7.073, 0.006, 22.323], [7.704, 6.456, 15.058], [3.573, 3.825, 23.852], [0.103, 5.215, 20.119], [7.072, 5.258, 22.324], [3.573, 0.007, 22.33], [10.337, 10.493, 20.225], [6.844, 2.375, 16.352], [4.987, 9.454, 12.487], [5.189, 1.397, 18.472], [1.687, 5.272, 18.016], [1.826, 9.386, 22.032], [8.824, 7.924, 23.42], [5.315, 8.177, 19.575], [3.573, 6.633, 23.796], [0.074, 1.383, 23.796], [5.321, 4.139, 22.03], [7.162, 0.171, 20.249], [7.074, 9.074, 23.849], [2.848, 7.846, 18.437], [1.332, 4.05, 14.693], [6.958, 2.914, 19.967], [8.756, 0.686, 18.064], [1.197, 10.152, 15.278], [9.357, 0.774, 15.145], [8.713, 7.36, 13.627], [6.054, 8.223, 16.145], [3.613, 5.53, 20.211], [0.623, 2.309, 16.835], [4.936, 6.77, 12.16], [0.158, 7.703, 19.396], [3.451, 5.72, 12.079], [1.299, 10.092, 18.157], [9.193, 5.834, 17.558], [6.139, 3.293, 12.305], [5.844, 0.04, 14.786], [4.145, 2.762, 15.999], [5.267, 4.52, 16.215], [4.96, 2.91, 19.79], [7.064, 8.098, 13.112], [3.618, 3.91, 12.338], [1.921, 5.858, 15.001], [9.058, 5.51, 15.797], [2.038, 1.705, 15.486], [10.13, 6.07, 14.425], [2.367, 6.377, 13.291], [9.693, 9.013, 16.567]]}, "structure_after_r2SCAN": {"cell_angstrom": [10.5, 10.5, 29.0], "elements": "O O O O O O O O O Si O O Si Si O Si Si Si O O O O O O O Si O O O O O Si O O O O O O O O O O Si Si Si O Si O O O Si O O O Si Si O O Si Si Si O Si O Si Si O O Si O Si Si O Hf O O Hf Hf Hf O O Hf Hf O O O O Hf O O O O Hf Hf Hf Hf Hf O O O O Hf Hf O O O Hf O Hf O O O Hf Hf O O Hf O O Hf O Hf O O O Hf Hf O O O O O O Hf O O O O O O O O O O O O Ti Po O O O O Ti O O O O O Po Po O O Ti Ti Po O O O", "tags": "011011101101010001010010001001110010000111001101111111010001000001001111211122121221111211221111112221122222122211212222221212211111221222121111111111111111111111111111", "positions_angstrom": [[2.528, 2.356, 7.686], [2.412, 8.29, 10.728], [10.287, 0.266, 10.616], [9.384, 2.866, 5.414], [2.251, 2.21, 18.648], [8.739, 6.508, 11.842], [5.008, 3.992, 18.105], [5.701, 1.542, 8.072], [4.59, 2.068, 10.472], [1.872, 7.03, 9.866], [9.777, 0.232, 5.683], [0.198, 4.711, 11.758], [1.121, 2.605, 8.46], [9.966, 9.52, 15.02], [4.651, 5.591, 5.144], [5.046, 5.304, 8.298], [5.757, 1.38, 6.459], [0.062, 10.253, 9.152], [10.267, 6.33, 7.499], [9.596, 8.57, 13.738], [6.161, 8.542, 7.801], [0.676, 4.146, 8.304], [3.191, 0.102, 16.314], [8.3, 8.687, 6.132], [2.06, 7.514, 8.284], [2.782, 2.344, 6.068], [2.43, 0.329, 11.137], [6.246, 7.569, 5.358], [6.214, 5.723, 7.266], [0.302, 6.956, 10.232], [1.603, 10.028, 8.85], [9.87, 5.816, 10.96], [2.756, 3.814, 5.38], [6.211, 10.37, 5.984], [7.197, 2.178, 10.174], [10.495, 1.789, 7.619], [9.468, 9.701, 8.138], [2.093, 6.323, 5.975], [4.251, 1.66, 5.846], [4.212, 9.435, 9.312], [1.172, 2.264, 10.002], [6.286, 8.21, 10.482], [6.706, 8.83, 6.304], [8.045, 3.649, 6.0], [2.797, 9.688, 10.049], [8.711, 2.715, 12.347], [3.29, 5.213, 5.962], [4.38, 1.3, 13.009], [0.815, 1.889, 12.664], [2.617, 5.701, 10.341], [4.597, 2.589, 12.039], [5.57, 4.045, 9.138], [6.865, 0.69, 12.353], [4.744, 6.722, 9.054], [1.117, 7.121, 7.013], [7.324, 2.178, 11.832], [1.428, 1.684, 5.419], [7.371, 4.934, 5.172], [9.78, 4.975, 8.265], [1.07, 1.233, 11.258], [6.162, 5.963, 5.661], [6.855, 2.518, 6.023], [9.676, 9.382, 6.567], [8.59, 4.231, 7.44], [10.389, 1.69, 5.987], [5.356, 8.23, 9.165], [3.717, 4.89, 7.493], [0.492, 8.458, 6.322], [5.53, 0.117, 13.106], [9.106, 5.15, 9.69], [5.78, 2.45, 9.426], [5.764, 7.962, 12.028], [3.445, 8.683, 23.644], [10.23, 3.616, 13.343], [8.976, 2.865, 18.036], [8.96, 3.469, 15.099], [1.696, 2.283, 23.214], [1.697, 7.532, 23.211], [8.697, 1.756, 16.365], [6.948, 6.242, 23.58], [3.427, -0.243, 19.996], [3.445, 4.868, 22.113], [5.196, 7.531, 23.212], [5.679, 6.203, 17.19], [3.693, 5.186, 15.466], [4.019, 8.055, 15.614], [8.076, 7.802, 18.67], [-0.05, -0.382, 22.113], [6.992, 5.285, 19.926], [5.733, 9.467, 17.302], [-0.056, 3.433, 23.637], [5.195, 8.998, 21.824], [1.558, 0.564, 19.47], [5.314, 9.679, 19.35], [5.229, 5.926, 19.28], [8.824, 6.133, 19.352], [8.552, 1.41, 19.571], [0.015, 2.021, 19.826], [-0.053, 6.244, 23.58], [3.448, 0.993, 23.586], [1.697, 3.747, 21.822], [2.297, 8.559, 16.629], [1.723, 6.164, 19.266], [8.699, 9.002, 21.82], [1.698, 1.02, 21.632], [8.7, 6.273, 21.626], [8.696, 2.281, 23.206], [-0.053, 8.685, 23.638], [5.185, 0.768, 16.308], [6.944, 3.431, 23.633], [5.193, 1.019, 21.626], [6.948, 0.992, 23.577], [9.642, 8.999, 18.336], [0.506, 3.326, 18.373], [5.196, 6.27, 21.628], [1.366, 7.017, 15.786], [5.195, 2.282, 23.207], [8.696, 3.75, 21.819], [8.702, 1.022, 21.624], [-0.054, 4.867, 22.112], [1.699, 6.269, 21.628], [6.947, -0.385, 22.111], [7.604, 6.191, 14.997], [3.446, 3.434, 23.639], [0.006, 4.839, 19.898], [6.945, 4.867, 22.111], [3.446, -0.384, 22.117], [10.193, 10.127, 19.995], [6.711, 2.078, 16.204], [4.912, 9.325, 12.34], [5.076, 1.035, 18.324], [1.552, 4.923, 17.742], [1.699, 8.996, 21.82], [8.698, 7.534, 23.208], [5.216, 7.798, 19.341], [3.446, 6.242, 23.583], [-0.053, 0.992, 23.583], [5.194, 3.748, 21.817], [7.046, -0.216, 20.035], [6.947, 8.683, 23.637], [2.745, 7.492, 18.223], [1.268, 3.804, 14.675], [6.848, 2.53, 19.825], [8.623, 0.312, 17.843], [1.089, 9.871, 15.051], [9.205, 0.439, 14.936], [8.581, 7.103, 13.54], [5.926, 7.87, 16.032], [3.478, 5.151, 19.987], [0.461, 1.954, 16.624], [4.843, 6.628, 12.069], [0.049, 7.351, 19.211], [3.357, 5.567, 12.038], [1.176, 9.753, 17.928], [9.141, 5.442, 17.443], [6.097, 3.166, 12.327], [5.788, -0.223, 14.652], [4.069, 2.454, 15.812], [5.273, 4.116, 16.089], [4.876, 2.523, 19.645], [6.91, 7.895, 13.142], [3.547, 3.758, 12.309], [1.974, 5.524, 15.019], [8.966, 5.221, 15.692], [1.912, 1.377, 15.33], [9.943, 5.71, 14.182], [2.272, 6.136, 13.272], [9.592, 8.668, 16.333]]}, "run_times": ["melt and quench of 2 cells with the learned potential PET-MAD, 64 runs (168 atoms): 2,137 to 4,847 s each on 4 vCPUs (AMD EPYC, Intel Xeon).", "r²SCAN relaxation, 127 runs (168 atoms): 443 to 2,405 s each on 16 vCPUs (AMD EPYC, Intel Xeon).", "HSE06 single point, 4 runs (168 atoms): 873 to 1,854 s each on 16 vCPUs (AMD EPYC, Intel Xeon)."]}